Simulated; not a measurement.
{"formula": "Ta2Fe3Ge", "space_group": "P6_3/mmc", "property": "orbital make-up of the electronic states", "method": {"name": "r²SCAN, with Löwdin's projections of the states", "program": "our DFT code", "known_error": "In our tests on 61 crystals, our DFT code and VASP agreed within 0.05 eV on a centre and 1 point on a share nine times in ten, but another choice of orbitals often changes a share by 10 to 60% of itself, and typically moves a centre by 0.1 eV, or by 0.3 for an early metal's d and 0.7 for a metal's p."}, "notes": ["Our DFT code projects the states on free atoms' orbitals, made orthogonal by Löwdin's method, and our own script averages over energy, so counts and shares are approximate.", "A shell's centre is the mean energy of the middle 80% of its filled states, over all its element's atoms, and its marks are the means around their 10% and 90% points. Its count includes its share of the bonds, so a formally empty shell has one too.", "Energies are from the Fermi level, and states are counted down to −12 eV, or −17 for Ta 5d, Ge 4s and Ge 4p. A shell may have gaps between its marks, so its centre is a mean and needn't be a level. Weight in a distant band can pull a mark far out, and the centre too.", "Densities of states are of both spins, and are converged to about 5%, except beside narrow peaks and in dips. Those at the Fermi level are averaged over about 0.1 eV, so beside a steep edge they take in its tail.", "The rest of the states lies in shells that aren't named, such as most elements' outer s, or in no orbital, as between the atoms. Most metals' empty p shells aren't projected on, so their neighbours' counts and shares take in part of that weight.", "These states are calculated without spin–orbit coupling, which would split Ta 5d.", "The remaining notes are on the crystal's structure and ground state.", "r²SCAN can give a metal moments that are too large, or that the real one lacks, and can choose the wrong order."], "structure": {"cell": {"a": 4.84, "c": 8.063}, "sites": [["Ta", "4f", "1/3", "2/3", 0.0649], ["Fe", "6h", 0.828, 0.656, 0.25], ["Ge", "2a", 0, 0, 0]], "relaxed_in": "r²SCAN", "starting_structure": "a calculated one, made by putting other elements into a structure from the Materials Project or the Crystallography Open Database and relaxing it with the learned potential PET-OMat"}, "values": {"filled_shells": {"Ta 5d": {"electrons_per_atom": 4.1, "centre_eV": -2.53, "lower_mark_eV": -5.5, "upper_mark_eV": -0.5}, "Fe 3d": {"electrons_per_atom": 6.8, "centre_eV": -2.76, "lower_mark_eV": -4.7, "upper_mark_eV": -1.1}, "Ge 4s": {"electrons_per_atom": 1.3, "centre_eV": -10.17, "lower_mark_eV": -11.3, "upper_mark_eV": -4.4}, "Ge 4p": {"electrons_per_atom": 3.2, "centre_eV": -4.46, "lower_mark_eV": -6.8, "upper_mark_eV": -1.4}}, "states_at_the_fermi_level_per_eV_per_atom": 0.88, "mean_states_per_eV_per_atom_in_ranges_from_the_fermi_level": {"−1.5 to 0 eV": 0.7, "−0.3 to 0 eV": 0.66, "0 to 0.3 eV": 0.8, "0 to 1.5 eV": 0.8}, "shares_at_the_fermi_level_percent": {"Fe 3d": 46, "Ta 5d": 44, "Ge 4p": 3, "the rest": 6}, "states_at_the_fermi_level_per_eV_per_atom_of_its_element": {"Ta 5d": 1.18, "Fe 3d": 0.82, "Ge 4s": 0.013, "Ge 4p": 0.14}}, "ground_state": {"method": "r²SCAN", "program": "our DFT code", "energy_above_hull_meV_per_atom": 0, "magnetic_order": "antiferromagnetic"}, "notes_on_the_results": {"notes": ["Within 1.5 eV of the Fermi level the density of states, per eV and atom and averaged over about 0.1 eV, is highest (1.57) at the lower end of that range. Within 1.5 eV of the Fermi level it is lowest (0.44) at −0.25 eV."]}, "run_times": {"this_property": ["Our DFT code, r²SCAN single point with density of states (12 atoms, 405 k-points, 2,048-point k-mesh for the density of states, spin-polarised): 80 s on 16 vCPUs (AMD EPYC)."]}}